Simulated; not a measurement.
{"formula": "WMo", "space_group": "Fd-3m", "property": "dilute substitutional solute", "of": {"solute": "Al"}, "method": {"name": "r²SCAN supercell, relaxed in a fixed cell and corrected for its strain", "program": "dft", "known_error": "In pure non-magnetic metals, plain r²SCAN missed 22 measured heats of solution by 0.13 eV on average and up to 0.5, 32 changes of volume by 0.6 Å³ and up to 3.8, with transition metals' the worst, and 18 bindings with a vacancy by 0.07 eV and up to 0.2, and all three heats at saturation were 0.3 to 0.7 eV too high; no compound was checked."}, "notes": ["One atom of Al took the place of one of W or Mo in a supercell of 64 atoms that repeats every 10.9 Å, and the atoms were relaxed in the fixed cell. Each of two unlike sites was calculated.", "No site between the atoms was calculated. Each relaxation kept its starting symmetry, so a lower form with less would have been missed. Zero-point motion and the entropy of vibrations are left out.", "The values leave out spin–orbit coupling."], "structure": {"origin_choice": 2, "cell": {"a": 6.32}, "sites": [["W", "8a", 0.125, 0.125, 0.125], ["Mo", "8b", 0.375, 0.375, 0.375]], "relaxed_in": "r²SCAN", "starting_structure": "an ordered model of a disordered alloy, made by putting other elements into a structure from the Materials Project or the Crystallography Open Database and relaxing it with the learned potential PET-OMat"}, "values": {"replaces": "W", "heat_of_solution_from_its_element_eV": -0.28, "chemical_potential_of_the_replaced_atom_for_that_heat_from_its_element_eV": 0.0, "heat_of_solution_at_saturation_eV": 0.74, "change_of_volume_Å3_per_solute_atom": -1.6, "strongest_binding_with_a_neighbouring_vacancy_eV": 0.21, "that_vacancy_is_of": "W"}, "ground_state": {"method": "r²SCAN", "program": "dft", "energy_above_hull_meV_per_atom": 7, "magnetic_order": "none"}, "notes_on_the_results": {"notes": ["Its heat of solution on W is −0.28 eV, counted from fcc Al (space group Fm-3m), so dissolving it gives off heat. That is for the growth of the host that favours the solute most, with a chemical potential, counted from the element at 0 K, of 0.00 eV for W, in equilibrium with solid WMo₃ from OQMD. It would be −0.28 eV on Mo, in the growth that favours each. At saturation the heat on W is 0.74 eV, with chemical potentials, counted from the elements at 0 K, of −1.02 eV for Al and 0.00 eV for W, in equilibrium with solid W₇Mo from Alexandria and solid Mo₃Al from the Materials Project. That heat depends on how stable solid W₇Mo really is, for which only a predicted structure was used. The higher that is, the less dissolves.", "Relaxing moves the nearest atoms: 4 W by 0.03 Å outwards on average; 10 Mo by 0.02 Å inwards on average. By the cell's stress and the host's bulk modulus, each atom of Al would shrink the crystal by 1.6 Å³, or 10% of a mean atom's volume. No moment was put on the solute.", "Its binding energy with a vacancy of W at 2.74 Å is 0.21 eV, so they attract. There the Al, which is on W, moves 0.11 Å towards the empty site. With other neighbours it is 0.12 eV for Mo at 2.74 Å and −0.29 eV for Mo at 3.16 Å. Each is counted from the solute and the vacancy in cells of their own, with every cell corrected for its strain. A lone vacancy takes 3.27 eV on Mo and 3.37 eV on W, in the growth for which the heat of solution is given.", "The remaining notes are on the crystal's structure and ground state.", "The crystal lies 7 meV per atom above another structure of this formula, one from OQMD in space group Pm-3m."]}, "run_times": {"this_property": ["Choice of a supercell: 4 s on 16 vCPUs (AMD EPYC).", "r²SCAN single point, 3 runs (4 atoms, 3,456 k-points): 6 to 9 s each on 4 vCPUs (AMD EPYC), summing to 24 s.", "r²SCAN single point, 14 runs: from 58 s (64 atoms, 3×3×3 k-mesh, spin-polarised) to 5.0 min (63 atoms, 6×6×6 k-mesh) on 16 vCPUs (AMD EPYC), summing to 29 min.", "r²SCAN relaxation in a fixed cell, 14 runs (3×3×3 k-mesh): from 29 s (64 atoms, 3 steps) to 97 s (63 atoms, 5 steps) on 16 vCPUs (AMD EPYC), summing to 13 min.", "Together these used 11 vCPU-hours.", "Its runs, timed or not, include those on the perfect crystal, but not any shared ones behind its elements' energies and its competing phases."]}}